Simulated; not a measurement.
{"formula": "La4CoAg3", "space_group": "P4/mmm", "property": "orbital make-up of the electronic states", "method": {"name": "r²SCAN, with Löwdin's projections of the states", "program": "our DFT code", "known_error": "In our tests on 61 crystals, our DFT code and VASP agreed within 0.05 eV on a centre and 1 point on a share nine times in ten, but another choice of orbitals often changes a share by 10 to 60% of itself, and typically moves a centre by 0.1 eV, or by 0.3 for an early metal's d and 0.7 for a metal's p."}, "notes": ["Our DFT code projects the states on free atoms' orbitals, made orthogonal by Löwdin's method, and our own script averages over energy, so counts and shares are approximate.", "A shell's centre is the mean energy of the middle 80% of its filled states, over all its element's atoms, and its marks are the means around their 10% and 90% points. Its count includes its share of the bonds, so a formally empty shell has one too.", "Energies are from the Fermi level, and states are counted down to −12 eV, or −17 for La 5d. A shell may have gaps between its marks, so its centre is a mean and needn't be a level. Weight in a distant band can pull a mark far out, and the centre too.", "Densities of states are of both spins, and are converged to about 5%, except beside narrow peaks and in dips. Those at the Fermi level are averaged over about 0.1 eV, so beside a steep edge they take in its tail.", "The rest of the states lies in shells that aren't named, such as most elements' outer s, or in no orbital, as between the atoms. Most metals' empty p shells aren't projected on, so their neighbours' counts and shares take in part of that weight.", "The d shell of La is wide enough to take in part of the neighbours' states, so its weight in the filled states and at the Fermi level can be too high.", "The f shell of La is empty in the free atom, so its count is mixed in from other states, and its weight in the filled states and at the Fermi level depends much on the projection.", "The remaining notes are on the crystal's structure and ground state.", "r²SCAN puts the magnetic metals Cr, Fe and Co too low in energy beside many of their compounds, so one that has been made can seem unstable, most of all where that element is among its competing phases.", "r²SCAN can give a metal moments that are too large, or that the real one lacks, and can choose the wrong order."], "values": {"filled_shells": {"La 5d": {"electrons_per_atom": 2.3, "centre_eV": -1.7, "lower_mark_eV": -4.4, "upper_mark_eV": -0.2}, "La 4f": {"electrons_per_atom": 0.2, "centre_eV": -1.4, "lower_mark_eV": -4.7, "upper_mark_eV": -0.1}, "Co 3d": {"electrons_per_atom": 7.7, "centre_eV": -1.99, "lower_mark_eV": -3.1, "upper_mark_eV": -1.0}, "Ag 4d": {"electrons_per_atom": 9.7, "centre_eV": -5.1, "lower_mark_eV": -5.4, "upper_mark_eV": -4.8}}, "states_at_the_fermi_level_per_eV_per_atom": 0.86, "mean_states_per_eV_per_atom_in_ranges_from_the_fermi_level": {"−1.5 to 0 eV": 0.83, "−0.3 to 0 eV": 0.82, "0 to 0.3 eV": 0.96, "0 to 1.5 eV": 1.18}, "shares_at_the_fermi_level_percent": {"La 5d": 63, "La 4f": 7, "Co 3d": 5, "Ag 4d": 3, "the rest": 21}, "states_at_the_fermi_level_per_eV_per_atom_of_its_element": {"La 5d": 1.09, "La 4f": 0.12, "Co 3d": 0.37, "Ag 4d": 0.079}}, "structure": {"cell": {"a": 3.703, "c": 15.441}, "sites": [["La", "2g", 0, 0, 0.1108], ["La", "2g", 0, 0, 0.3717], ["Co", "1c", 0.5, 0.5, 0], ["Ag", "1d", 0.5, 0.5, 0.5], ["Ag", "2h", 0.5, 0.5, 0.2432]], "relaxed_in": "r²SCAN", "starting_structure": "a calculated one from the Alexandria database"}, "ground_state": {"method": "r²SCAN", "program": "our DFT code", "energy_above_hull_meV_per_atom": 38, "magnetic_order": "antiferromagnetic"}, "notes_on_the_results": {"notes": ["Within 1.5 eV of the Fermi level the density of states, per eV and atom and averaged over about 0.1 eV, is highest (2.10) at the upper end of that range. Within 1.5 eV of the Fermi level it is lowest (0.66) at −0.75 eV."]}, "run_times": {"this_property": ["Our DFT code, r²SCAN single point with density of states (16 atoms, 300 k-points, 972-point k-mesh for the density of states, spin-polarised): 7.5 min on 32 vCPUs (AMD EPYC)."]}}